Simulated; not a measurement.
{"formula": "Ca3Ni4In4", "space_group": "I-43m", "property": "surface energy and work function", "of": {"face": "(1 0 0)", "termination": "2 In, with 2 Ni at 0.68 Å beneath it as cut"}, "method": {"name": "r²SCAN on a slab", "program": "dft", "known_error": "In our r²SCAN tests, work functions were 0.2 eV too low on average and up to 0.7 (37 faces of 16 crystals), and five elements' mean surface energies within 21% of measurement; compounds' are untested."}, "notes": ["The slab has no spin, so any moment that Ni would take up at the face is left out.", "The surface stress is rough: in our test on one face of a metal, it went from 0.8 to 1.9 N/m with the mesh and the thickness.", "The cut breaks 20.0 Ca–In (3.19 to 3.62 Å), 6.7 Ca–Ni (3.24 Å), 6.7 Ni–In (2.48 Å) and 3.3 Ca–Ca (3.87 Å) bonds per nm², for the two new faces together.", "The slab is bare and stoichiometric. A learned potential (PET-OMat) chose its cut and starting positions, from which r²SCAN relaxed it. A reconstruction may have been missed, and no other thickness was tried."], "values": {"surface_energy_J_per_m2": 1.18, "work_function_eV": 4.15, "tensile_surface_stress_averaged_over_directions_N_per_m": 0.5, "outer_atoms_move_out_from_slab_middle_A": {"In": 0.09}}, "structure": {"cell": {"a": 7.738}, "sites": [["Ca", "6b", 0, 0.5, 0.5], ["Ni", "8c", 0.1134, 0.1134, 0.1134], ["In", "8c", 0.2983, 0.2983, 0.2983]], "relaxed_in": "r²SCAN", "starting_structure": "a calculated one from the Alexandria database", "slab": {"atoms": 33, "thickness_A": 11.6, "surface_cell": {"a": 7.74, "b": 7.74, "gamma": 90.0}}}, "ground_state": {"method": "r²SCAN", "program": "dft", "energy_above_hull_meV_per_atom": 15, "magnetic_order": "none"}, "notes_on_the_results": {"notes": ["Another cut of this face gives 1.19 J/m², as the mean of its two sides."]}, "run_times": {"this_property": ["The learned potential PET-OMat, first guess at the structure, which DFT may not use (11 atoms): 7 s on 4 vCPUs (AMD EPYC).", "The learned potential PET-OMat, screening and relaxations of candidate slabs, 3 runs (at most 112 atoms): from 62 s (1 face) to 3.1 min (8 faces) on 16 vCPUs, summing to 6.1 min.", "r²SCAN relaxation in a fixed cell, 6 runs (cell with vacuum): from 30 s (22 atoms, 36 k-points, 4 steps) to 3.3 min (44 atoms, 24 k-points, 4 steps) on 16 vCPUs, summing to 10 min.", "r²SCAN single point, 7 runs: from 30 s (33 atoms, 49 k-points, cell with vacuum) to 4.7 min (44 atoms, 45 k-points, cell with vacuum) on 16 vCPUs (Intel Xeon), summing to 17 min.", "r²SCAN single point, 2 runs (11 atoms): 2.8 min (833 k-points) and 3.8 min (972 k-points) on 4 vCPUs (Intel Xeon).", "Together these used 9.3 vCPU-hours.", "These runs were for 6 cuts of its faces together."]}}